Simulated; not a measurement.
{"formula": "BaCa3Au4", "space_group": "P4/mmm", "property": "electric field gradients and quadrupole couplings", "method": {"name": "r²SCAN", "program": "dft", "known_error": "These runs use's own PAW data, which differ from the ground state's."}, "notes": ["The gradients are for atoms at rest. Vzz is the tensor's principal value of largest size. A coupling is the size of eQVzz/h, for the isotope's tabulated quadrupole moment Q (Stone, IAEA, INDC(NDS)-0833, 2021). A site's number counts its element's sites in the structure's order.", "Spin–orbit coupling is left out, which can move the gradients at and beside Au. In our tests it moved some heavy elements' by next to nothing, and Bi's in Bi₂Se₃ by over half."], "caution": "Some of these results are doubtful; see the notes after them.", "structure": {"cell": {"a": 5.291, "c": 7.336}, "sites": [["Ba", "1a", 0, 0, 0], ["Ca", "1b", 0, 0, 0.5], ["Ca", "1c", 0.5, 0.5, 0], ["Ca", "1d", 0.5, 0.5, 0.5], ["Au", "4i", 0, 0.5, 0.2778]], "relaxed_in": "r²SCAN", "starting_structure": "a calculated one from the Alexandria database"}, "values": {"sites": {"Ba": {"Vzz_1e21_V_per_m2": -0.5, "asymmetry": 0.0, "isotope": "137Ba", "quadrupole_coupling_size_MHz": 2.83, "highest_NQR_line_MHz": 1.42}, "Ca1": {"Vzz_1e21_V_per_m2": 2.22, "asymmetry": 0.0, "isotope": "43Ca", "quadrupole_coupling_size_MHz": 2.19, "highest_NQR_line_MHz": 0.468}, "Ca2": {"Vzz_1e21_V_per_m2": -1.45, "asymmetry": 0.0, "isotope": "43Ca", "quadrupole_coupling_size_MHz": 1.43, "highest_NQR_line_MHz": 0.307}, "Ca3": {"Vzz_1e21_V_per_m2": 0.8, "asymmetry": 0.0, "isotope": "43Ca", "quadrupole_coupling_size_MHz": 0.788, "highest_NQR_line_MHz": 0.169}, "Au": {"Vzz_1e21_V_per_m2": 7.54, "asymmetry": 0.48, "Vzz_axis": "at right angles to c", "isotope": "197Au", "quadrupole_coupling_size_MHz": 99.7, "highest_NQR_line_MHz": 51.8}}}, "ground_state": {"method": "r²SCAN", "program": "dft", "energy_above_hull_meV_per_atom": 72, "magnetic_order": "none"}, "notes_on_the_results": {"notes": ["At Au, a coarser mesh of k-points changes the gradient by 10%.", "By Löwdin's projections in the DFT code, Au's d orbitals hold 9.71 electrons, and dxy + dx²−y² − (dxz + dyz)/2 − dz² is +0.01, with z along the axis of Vzz. These counts move charge from anions to cations, so they compare only between sites with like neighbours, and to about 0.03 electron. A positive imbalance makes Vzz more positive, but uneven p orbitals, which aren't counted, often outweigh it.", "The gradient at Au is less sure than the known error says. Those of linear gold(I) were 11 to 38% too small, and those of square-planar gold(III) up to 1.9 mm/s off, most of all where the measured one is near zero.", "At Ba, Ca1, Ca2 and Ca3, a coarser mesh of k-points may change the gradient by up to a quarter, or by 0.04 × 10²¹ V/m² where it is small."]}, "run_times": {"this_property": ["r²SCAN single point with electric field gradients (8 atoms, 1,936 k-points): 95 s on 4 vCPUs (Intel Xeon).", "r²SCAN single point with electric field gradients on a coarser k-mesh as a check (8 atoms, 864 k-points): 30 s on 4 vCPUs (Intel Xeon).", "r²SCAN single point (8 atoms, 490 k-points): 31 s on 4 vCPUs (Intel Xeon).", "Together these used 10 vCPU-minutes."]}}